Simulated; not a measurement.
{"material": "P4/nmm LaOCl(001) on Im-3m W(100)", "what": "A dielectric film's permittivity, and the inverse capacitance of its ideal interface, calculated in r²SCAN+rVV10", "check_against_measurements": "The interface capacitance from this method failed its check against measurements, so it is only an ideal, abrupt interface's and shouldn't be taken for a real device's. On six measured capacitors it did worse than guessing, being about 60 m²/F too low for two of amorphous Al₂O₃, for which sapphire stood in, and from 7 too low to 9 too high for the others. The permittivities were far better than guessing, but also missed the bars that were set beforehand: the static one through a few crystals with soft modes, and the electronic one narrowly.", "cell": {"method": "Both lattices are from r²SCAN+rVV10 in VASP, and the electrode is strained to fit the film. This is the pair's smallest fit, whose faces needn't be those that would grow. The learned potential PET-MAD, with D3's dispersion, relaxed 32 placings and chose the endings and how the two lie. r²SCAN+rVV10 in our DFT code then relaxed the stack to 0.01 eV/Å, within any symmetry that it nearly had, and with the electrode's last 3 Å held where that potential left it. The DFT runs have no spin. It wasn't searched for unstable modes, and nothing tests whether the two would react.", "film": {"bulk_lattice_lengths_A": [4.099, 4.099, 6.889], "atoms": 150, "thickness_between_outer_atoms_A": 32.8, "plane_at_the_interface_before_relaxing": "5 Cl"}, "electrode": {"bulk_lattice_lengths_A": [3.159, 3.159, 3.159], "atoms": 56, "thickness_between_outer_atoms_A": 9.0, "plane_at_the_interface_before_relaxing": "8 W", "strain_in_the_plane": "+2.6% and +2.6%"}, "shortest_distance_across": "2.51 Å, from the electrode's W to the film's Cl"}, "definitions": "The permittivity is along the film's normal. For a film of thickness t, 1/C per area is t/(ε ε₀) plus this one interface's inverse capacitance, and a capacitor's other interface adds its own. t counts from where the film would begin if all its atoms had the density of its middle, and each Å by which that plane is moved into the film adds 11.29/ε m²/F. A negative value only means that the film acts thinner than t. The added oxide thickness is the same quantity in Å of SiO₂. The electrode's imperfect screening is included. A small part of that, the Fermi level's rise within its bands, was worked out from its levels outside the program. Here t counts from 1.32 Å above the electrode's highest atom. Our DFT code's own output counts t from the input's dielectric_boundary, midway between the two sides, and lacks that small part, so it prints another value.", "with_relaxed_ions": {"method": "r²SCAN+rVV10, on 3×3 k-points with 0.15 eV of Gaussian smearing. A charged sheet over the film draws in 3×10¹² electrons per cm², and the values come from a straight line through the potential's change in the film. The ions relax in its field, at 0 K, with the film free along its normal and in shear but clamped in its plane. Constant forces cancel those that the first relaxation left.", "program": "Our DFT code (PAW, 500 eV)", "known_error": "The permittivity was a median of 4% from measurements at room temperature, on 39 crystals, but four of the five measured above 30 came out 18 to 110% too high. The inverse capacitance failed its check, and in trials on about 40 stacks a thicker film, a tighter relaxation or an electrode's finer k-mesh moved it by up to 0.8 m²/F, but for one that then fell into another structure.", "errors_from_the_lines_bend_and_any_leak_alone": {"permittivity": 0.03, "inverse_capacitance_m2_per_F": 0.05}, "static_permittivity": 10.5, "inverse_interface_capacitance_m2_per_F": -1.0, "added_oxide_thickness_A": -0.3}, "with_frozen_ions": {"method": "r²SCAN+rVV10, on 3×3 k-points with 0.15 eV of Gaussian smearing. A charged sheet over the film draws in 3×10¹² electrons per cm², and the values come from a straight line through the potential's change in the film. The ions are frozen.", "program": "Our DFT code (PAW, 500 eV)", "known_error": "The permittivity was 5% too high on average, against 36 measured crystals. This inverse capacitance wasn't compared with measurements. A k-mesh twice as fine moved it by up to 0.3 m²/F on ten electrodes. VASP repeated it within 0.5 on five of the six stacks that had a value in both codes.", "warnings": ["Some of these results are doubtful; see the notes after them."], "errors_from_the_lines_bend_and_any_leak_alone": {"permittivity": 0.003, "inverse_capacitance_m2_per_F": 0.04}, "electronic_permittivity": 3.95, "inverse_interface_capacitance_m2_per_F": -2.6, "added_oxide_thickness_A": -0.9, "notes_on_the_results": {"warnings": ["The gate stack's results may be far off because 0.1% of the carriers leaked into the film. Try fewer carriers or a smaller smearing width. If the film atoms closest to the channel are conducting, move dielectric_boundary past them."]}}, "bulk_crystal": {"method": "The dielectric response of the film's bulk crystal in r²SCAN+rVV10, along the film's normal, at 0 K and in a fixed cell", "program": "our DFT code", "known_error": "Against measurements, the electronic value was 5% too high on average (41 crystals). The static one was a median of 5% off (43), but up to 60% too high where a mode is soft, and over three times too high in rutile.", "pressure_at_this_lattice_GPa": 0.2, "static_permittivity": 10.5, "electronic_permittivity": 3.95}, "structure": {"about": "As relaxed above. The first 150 atoms are the film's.", "cell_in_the_plane_A": [[4.099, 8.198], [-8.198, 4.099]], "symbols": "Cl La O O La Cl Cl La O O La Cl Cl La O O La Cl Cl La O O La Cl Cl La O O La Cl Cl La O O La Cl Cl La O O La Cl Cl La O O La Cl Cl La O O La Cl Cl La O O La Cl Cl La O O La Cl Cl La O O La Cl Cl La O O La Cl Cl La O O La Cl Cl La O O La Cl Cl La O O La Cl Cl La O O La Cl Cl La O O La Cl Cl La O O La Cl Cl La O O La Cl Cl La O O La Cl Cl La O O La Cl Cl La O O La Cl Cl La O O La Cl Cl La O O La Cl W W W W W W W W W W W W W W W W W W W W W W W W W W W W W W W W W W W W W W W W W W W W W W W W W W W W W W W W", "positions_A": "-2.32 3.64 50.02; -4.37 5.69 48.63; -4.37 3.64 47.41; -2.32 5.69 47.41; -2.32 3.64 46.20; -4.37 5.69 44.87; -2.32 3.64 43.06; -4.37 5.69 41.72; -4.37 3.64 40.51; -2.32 5.69 40.51; -2.32 3.64 39.30; -4.37 5.69 37.97; -2.32 3.64 36.15; -4.38 5.69 34.82; -4.38 3.64 33.61; -2.33 5.69 33.61; -2.33 3.64 32.40; -4.38 5.69 31.06; -2.33 3.63 29.25; -4.38 5.68 27.92; -4.38 3.63 26.71; -2.34 5.68 26.71; -2.33 3.63 25.50; -4.40 5.68 24.16; -2.32 3.64 22.36; -4.40 5.67 21.04; -4.39 3.63 19.83; -2.33 5.67 19.80; -2.37 3.63 18.57; -4.46 5.65 17.39; -2.32 7.74 50.02; -4.37 9.79 48.62; -4.37 7.74 47.41; -2.32 9.79 47.41; -2.32 7.74 46.20; -4.37 9.79 44.87; -2.32 7.74 43.06; -4.37 9.79 41.72; -4.37 7.74 40.51; -2.32 9.79 40.51; -2.32 7.74 39.30; -4.37 9.79 37.97; -2.32 7.74 36.15; -4.38 9.79 34.82; -4.38 7.74 33.61; -2.33 9.79 33.61; -2.33 7.74 32.40; -4.38 9.78 31.06; -2.33 7.73 29.25; -4.38 9.78 27.92; -4.39 7.73 26.71; -2.33 9.78 26.71; -2.34 7.73 25.49; -4.39 9.77 24.16; -2.34 7.73 22.36; -4.40 9.77 21.01; -4.41 7.71 19.86; -2.36 9.79 19.80; -2.35 7.73 18.63; -4.38 9.39 17.18; -6.42 3.64 50.02; -0.27 1.59 48.62; -8.47 3.64 47.41; -6.42 5.69 47.41; -6.42 3.64 46.20; -0.27 1.59 44.87; -6.42 3.64 43.06; -0.27 1.59 41.72; -0.27 -0.46 40.51; -6.42 5.69 40.51; -6.42 3.64 39.30; -0.27 1.59 37.97; -6.42 3.64 36.15; -0.28 1.59 34.82; -0.28 -0.46 33.61; -6.43 5.69 33.61; -6.43 3.64 32.40; -0.28 1.59 31.06; -6.43 3.63 29.25; -0.29 1.58 27.92; -0.29 -0.47 26.71; -6.44 5.68 26.71; -6.44 3.63 25.50; -0.29 1.58 24.17; -6.46 3.62 22.36; -0.30 1.58 21.02; 3.81 7.72 19.75; -6.46 5.66 19.83; -6.43 3.63 18.57; -0.30 1.58 17.19; 1.78 3.64 50.02; -0.27 5.69 48.63; -0.27 3.64 47.41; 1.78 5.69 47.41; -6.42 7.74 46.20; -0.27 5.69 44.87; 1.78 3.64 43.06; -0.27 5.69 41.72; -0.27 3.64 40.51; 1.78 5.69 40.51; 1.78 3.64 39.30; -0.27 5.69 37.97; 1.77 3.64 36.15; -0.28 5.69 34.82; -0.28 3.64 33.61; 1.77 5.69 33.61; 1.77 3.64 32.40; -0.28 5.69 31.06; 1.77 3.63 29.25; -0.29 5.68 27.92; -0.29 3.63 26.71; 1.76 5.68 26.71; 1.76 3.63 25.50; -0.28 5.69 24.16; 1.73 3.64 22.35; -0.29 5.68 21.01; -0.30 3.63 19.75; 1.75 5.68 19.75; -6.45 7.69 18.60; -0.32 6.06 17.18; 1.78 7.74 50.02; -4.37 1.59 48.62; -0.27 7.74 47.41; -2.32 1.59 47.41; 1.78 7.74 46.20; -4.37 1.59 44.87; 1.78 7.74 43.06; -4.37 1.59 41.72; -0.27 7.74 40.51; -2.32 1.59 40.51; 1.78 7.74 39.30; -4.37 1.59 37.97; 1.77 7.74 36.15; -4.38 1.59 34.82; -0.28 7.74 33.61; -2.33 1.59 33.61; 1.77 7.74 32.40; -4.38 1.59 31.06; 1.77 7.73 29.25; -4.38 1.58 27.92; -0.28 7.73 26.71; -2.33 1.58 26.71; 1.77 7.73 25.50; -4.38 1.58 24.16; 1.78 7.72 22.35; -0.29 9.79 21.04; -0.28 7.75 19.86; -2.33 1.60 19.83; 1.76 7.76 18.60; -4.33 1.60 17.39; -1.84 6.18 6.00; -2.87 4.14 7.33; -1.85 6.18 8.96; -2.87 4.13 10.48; -1.84 6.20 12.03; -2.85 4.18 13.60; -5.01 4.94 15.04; -3.89 2.08 6.00; -0.82 8.23 7.33; -3.90 2.08 8.96; -0.82 8.24 10.48; -3.88 2.10 12.04; -0.81 8.24 13.60; -2.99 9.05 15.04; -0.82 3.11 6.00; -1.84 1.06 7.33; -0.82 3.11 8.96; -1.85 1.06 10.49; -0.82 3.09 12.03; -1.88 1.04 13.63; -3.80 2.31 15.04; -5.94 8.23 6.00; -6.97 6.19 7.33; -5.95 8.23 8.96; -6.97 6.18 10.49; -5.94 8.24 12.02; -6.93 6.20 13.63; -0.92 2.96 15.03; 1.23 7.21 6.00; 0.21 5.16 7.33; 1.23 7.21 8.96; 0.20 5.16 10.48; 1.23 7.21 12.02; 0.20 5.09 13.59; -1.72 6.39 15.04; -7.99 4.13 6.00; -4.92 10.28 7.33; -8.00 4.13 8.96; -4.92 10.28 10.48; -7.99 4.15 12.03; -4.92 10.35 13.59; 1.10 6.98 15.01; -4.92 5.16 6.00; -5.94 3.11 7.33; -4.92 5.16 8.96; -5.95 3.11 10.48; -4.93 5.15 12.04; -5.97 3.07 13.60; -7.89 4.29 15.03; -2.87 9.26 6.00; -3.89 7.21 7.33; -2.87 9.26 8.96; -3.90 7.21 10.48; -2.88 9.25 12.03; -3.90 7.20 13.59; -5.81 8.46 15.01"}, "run_times": ["structure search with the learned potential PET-MAD and D3 (206 atoms): 256 s on 16 vCPUs (AMD EPYC).", "r²SCAN+rVV10 relaxation of the stack in our DFT code (206 atoms): 3,229 s on 32 vCPUs (AMD EPYC).", "r²SCAN+rVV10 gating of the stack with frozen ions in our DFT code (206 atoms): 1,308 s on 60 vCPUs (Intel Xeon).", "r²SCAN+rVV10 gating of the stack with relaxed ions in our DFT code (206 atoms): 6,242 s on 60 vCPUs (Intel Xeon).", "r²SCAN+rVV10 dielectric response of the bulk crystal in our DFT code (6 atoms): 34 s on 16 vCPUs (AMD EPYC)."]}